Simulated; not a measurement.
{"formula": "Y2Al", "space_group": "P6_3/mmc", "property": "orbital make-up of the electronic states", "method": {"name": "r²SCAN, with Löwdin's projections of the states", "program": "our DFT code", "known_error": "In our tests on 61 crystals, our DFT code and VASP agreed within 0.05 eV on a centre and 1 point on a share nine times in ten, but another choice of orbitals often changes a share by 10 to 60% of itself, and typically moves a centre by 0.1 eV, or by 0.3 for an early metal's d and 0.7 for a metal's p."}, "notes": ["Our DFT code projects the states on free atoms' orbitals, made orthogonal by Löwdin's method, and our own script averages over energy, so counts and shares are approximate.", "A shell's centre is the mean energy of the middle 80% of its filled states, over all its element's atoms, and its marks are the means around their 10% and 90% points. Its count includes its share of the bonds, so a formally empty shell has one too.", "Energies are from the Fermi level, and states are counted down to −17 eV. A shell may have gaps between its marks, so its centre is a mean and needn't be a level. Weight in a distant band can pull a mark far out, and the centre too.", "Densities of states are of both spins, and are converged to about 5%, except beside narrow peaks and in dips. Those at the Fermi level are averaged over about 0.1 eV, so beside a steep edge they take in its tail.", "The rest of the states lies in shells that aren't named, such as most elements' outer s, or in no orbital, as between the atoms. Most metals' empty p shells aren't projected on, so their neighbours' counts and shares take in part of that weight.", "The d shell of Y is wide enough to take in part of the neighbours' states, so its weight in the filled states and at the Fermi level can be too high."], "caution": "The crystal's structure or ground state is in some doubt; see the notes after the results.", "structure": {"cell": {"a": 5.258, "c": 6.684}, "sites": [["Y", "2a", 0, 0, 0], ["Y", "2c", "1/3", "2/3", 0.25], ["Al", "2d", "1/3", "2/3", 0.75]], "relaxed_in": "r²SCAN", "starting_structure": "a calculated one from the Alexandria database"}, "values": {"filled_shells": {"Y 4d": {"electrons_per_atom": 2.0, "centre_eV": -1.41, "lower_mark_eV": -4.0, "upper_mark_eV": -0.2}, "Al 3p": {"electrons_per_atom": 2.5, "centre_eV": -1.59, "lower_mark_eV": -3.0, "upper_mark_eV": -0.6}}, "states_at_the_fermi_level_per_eV_per_atom": 1.05, "mean_states_per_eV_per_atom_in_ranges_from_the_fermi_level": {"−1.5 to 0 eV": 0.9, "−0.3 to 0 eV": 0.81, "0 to 0.3 eV": 0.96, "0 to 1.5 eV": 0.83}, "shares_at_the_fermi_level_percent": {"Y 4d": 84, "Al 3p": 10, "the rest": 6}, "states_at_the_fermi_level_per_eV_per_atom_of_its_element": {"Y 4d": 1.33, "Al 3p": 0.3}}, "ground_state": {"method": "r²SCAN", "program": "our DFT code", "energy_above_hull_meV_per_atom": 14, "magnetic_order": "ferromagnetic", "kind_of_order_is_decided_in_this_method": false}, "notes_on_the_results": {"notes": ["Within 1.5 eV of the Fermi level the density of states, per eV and atom and averaged over about 0.1 eV, is highest (1.55) at −0.95 eV. It stays above half of that from −1.68 to −0.73 eV, which reaches beyond those 1.5 eV. Within 1.5 eV of the Fermi level it is lowest (0.46) at −0.35 eV.", "The remaining notes are on the crystal's structure and ground state.", "The crystal lies 14 meV per atom above another structure of this formula, one from the Materials Project in space group Pnma.", "The magnetic order is undecided, since the lowest states are too close to rank with confidence. DFT often gives a metal weak moments that the real one lacks, so this one's may not be real."]}, "run_times": {"this_property": ["Our DFT code, r²SCAN single point with density of states, 2 runs (6 atoms, 384 k-points, 2,250-point k-mesh for the density of states, spin-polarised): 22 to 25 s each on 16 vCPUs (Intel Xeon)."]}}